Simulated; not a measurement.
{"material": "amorphous SiO₂/largely crystalline HfO₂ with an oxide layer of 75% Pr and 25% Ba", "family": "dipole layers between amorphous silica and largely crystalline hafnia", "design": {"dopant": "Ba", "codopant": "Pr", "share": 75}, "added_cations_1e14_per_cm2": {"Ba": 1.81, "Pr": 5.44}, "method": "Learned potentials made this structure. NEP89 quenched the two films, and PET-MAD relaxed them, and then, with every mass set to 25 u, melted the middle of the stack at 5000 K, held it at 3200 K for 4.5 ps, cooled it to 1400 K in 9 ps and then to 100 K, and relaxed it. r²SCAN in our DFT code at 500 eV (PAW, Γ point, dipole correction) then relaxed it for up to 12 steps, towards 0.12 eV/Å. Atoms tagged 0 stayed where the potentials put them, and those tagged 2 moved as one body. The undoped stacks' and crystalline oxides' values were calculated beforehand in our DFT code, with the same PAW files. A threshold shift is the vacuum step of a blank, which is the same stack with a layer of HfO₂, less this stack's. The learned potential is poor for open 4f shells, so it melted La in place of Pr, and only the DFT relaxation tells the two apart. There Pr is trivalent, with its 4f electrons held in the core, so their levels are left out of the gap.", "check_against_measurements": "This method missed its check: for six elements, differences between mean shifts were 0.32 V off, where 0.25 was allowed and predicting no change gives 0.44. That supports a large change's direction, and not its size. The other quantities are unchecked. No measured shift was compared for Ba. No measured shift was compared for Pr.", "limits": "There is no silicon channel, gate metal or fixed charge, and the layer was put at the interface by hand. The potentials have no explicit long-range electrostatics. PET-MAD's energies favour large dipoles more than r²SCAN's do, so it probably exaggerates differences between layers. The slab's free faces can set its gap. The melt's height is fixed by an assumed volume for each oxide, which the added thickness mostly repeats.", "note": "This is one small glass. Its step scatters from glass to glass by 0.6 to 1.2 V, depending on the layer, so only the mean of many is a prediction. A state's shares are as our DFT code divides it among the atoms, and another division would give other shares.", "caution": "Some of these results are doubtful; see the notes after them.", "zero_of_the_shifts": "The blank only adds HfO₂ to HfO₂, which should shift nothing, yet its vacuum step lies 0.26 ± 0.05 V from that of the stack with no layer, for an unknown cause. So the zero of these shifts is unsure by about that much, and those from the blank were mostly more negative than the measured ones.", "threshold_shift_of_all_cells_V": {"mean": -0.905, "standard_error": 0.081, "cells": 128, "mean_from_the_stack_with_no_layer": -0.641}, "r2SCAN": {"vacuum_step_hafnia_less_silica_eV": -0.581, "slab_gap_eV": 4.023, "highest_filled_state_shares": {"Si": 0.03, "O": 0.94, "Hf": 0.02, "Pr": 0.01, "Ba": 0.0}, "lowest_empty_state_shares": {"Si": 0.0, "O": 0.39, "Hf": 0.61, "Pr": 0.0, "Ba": 0.0}, "threshold_shift_V": -1.26, "largest_force_left_eV_per_angstrom": 0.317, "dopants": {"Ba": {"effective_coordination_number": 4.81, "oxygen_bond_angstrom": 2.678, "share_of_its_oxygens_on_Si": 0.78, "share_of_its_oxygens_on_Hf": 0.11}, "Pr": {"effective_coordination_number": 5.51, "oxygen_bond_angstrom": 2.395, "share_of_its_oxygens_on_Si": 0.63, "share_of_its_oxygens_on_Hf": 0.44}}, "Si_O_Si_bridges": 40, "oxygens_on_one_Si": 16, "O_O_bonds": 0}, "structure_from_the_learned_potentials": {"cell_angstrom": [10.5, 10.5, 30.0], "elements": "Si O O O O Si Si O O O Si O Si O O Si Si O Si Si O O O O O O O Si O O Si O O O O O O O Si O Si Si O O Si O Si O O O O Si O O O O Si O O O Si O O Si O O Si O O Si Si Si O O O O Hf O O Hf Hf O O O O O Hf O O O O O Hf O O O Hf O O O O O O Hf O O Hf Hf Hf O O O O O Hf O O Hf Hf Hf O O Hf O O Hf O O O O Hf Hf O O Hf O Hf O Hf Hf O Hf Hf O Pr Pr Pr O O O Pr Pr O O O O Ba Pr O O O O Ba", "tags": "1111101001001000110101010100110100111100100110101001001000011110010110111121112112111211121211222122111121221212211111122222212121221122221222221111111111111111111", "positions_angstrom": [[8.205, 7.133, 17.131], [6.213, 9.302, 12.301], [1.717, 9.45, 12.533], [8.576, 8.522, 13.208], [0.273, 5.386, 21.028], [1.683, 9.349, 6.119], [9.166, 6.928, 9.864], [3.358, 4.165, 8.715], [4.925, 0.256, 5.877], [8.035, 7.851, 10.601], [9.61, 0.079, 6.304], [5.833, 0.377, 8.344], [4.812, 2.498, 11.2], [0.012, 7.313, 8.996], [5.95, 8.423, 5.548], [5.747, 9.278, 8.614], [7.474, 2.657, 10.026], [7.028, 2.929, 16.036], [7.364, 8.308, 6.392], [6.569, 1.783, 14.989], [2.105, 6.207, 7.963], [4.963, 1.337, 14.978], [8.967, 1.576, 6.126], [8.728, 7.655, 18.651], [4.511, 8.769, 7.668], [5.532, 8.584, 10.053], [7.072, 8.589, 7.975], [4.584, 9.181, 6.074], [6.186, 1.8, 10.602], [1.767, 7.932, 10.577], [1.116, 0.447, 8.424], [8.241, 4.553, 13.344], [8.209, 4.13, 6.816], [3.106, 8.949, 5.396], [8.492, 2.679, 11.339], [1.576, 6.8, 12.869], [6.915, 4.053, 9.551], [6.57, 6.747, 12.449], [8.014, 2.541, 7.048], [8.266, 6.064, 8.716], [7.456, 8.095, 12.209], [0.682, 6.831, 7.591], [0.907, 7.991, 6.513], [2.409, 1.724, 14.509], [4.827, 8.997, 11.486], [1.533, 2.036, 8.409], [3.852, 2.205, 14.001], [8.243, 2.182, 8.62], [1.617, 5.284, 10.507], [2.145, 10.183, 7.431], [6.48, 2.259, 6.64], [2.076, 9.481, 10.927], [10.131, 0.107, 7.861], [10.202, 5.732, 6.935], [5.088, 4.041, 11.626], [7.892, 6.78, 6.222], [8.597, 5.654, 7.166], [3.987, 2.076, 7.449], [8.492, 9.428, 5.984], [9.985, 6.418, 11.21], [1.11, 6.613, 11.29], [3.867, 6.391, 9.835], [3.638, 9.926, 10.866], [5.31, 1.259, 7.081], [0.48, 10.253, 5.425], [3.633, 2.135, 10.098], [3.064, 2.584, 8.648], [1.209, 10.436, 9.973], [3.979, 8.044, 12.538], [2.675, 5.5, 9.282], [2.498, 8.152, 13.309], [8.363, 2.979, 12.963], [2.031, 10.354, 18.884], [5.721, 2.977, 19.294], [2.017, 9.244, 22.79], [7.268, 0.353, 20.912], [4.343, 6.43, 17.377], [0.289, 0.128, 16.506], [9.016, 9.244, 22.789], [3.815, 9.299, 18.988], [2.029, 6.642, 20.475], [3.767, 8.918, 24.603], [3.752, 4.589, 17.299], [5.365, 5.475, 18.977], [0.267, 0.085, 20.978], [2.013, 1.271, 22.588], [0.368, 3.926, 18.969], [2.241, 2.574, 18.724], [3.802, 5.31, 20.948], [5.516, 3.992, 22.789], [8.408, 2.64, 19.094], [9.017, 3.996, 22.792], [5.472, 6.81, 20.524], [0.039, 3.33, 17.104], [3.766, 1.225, 24.543], [0.265, 6.477, 24.553], [3.768, 10.357, 23.072], [0.394, 7.747, 20.066], [7.266, 6.476, 24.548], [2.017, 3.996, 22.787], [7.281, 8.503, 16.926], [5.428, 7.934, 18.689], [3.776, 0.024, 20.842], [5.393, 1.354, 20.489], [0.269, 3.666, 24.602], [3.709, 7.873, 20.623], [5.516, 7.771, 24.179], [0.265, 10.359, 23.073], [7.261, 4.389, 18.904], [7.265, 3.666, 24.604], [7.382, 5.728, 17.273], [0.265, 8.919, 24.602], [9.014, 1.272, 22.592], [3.679, 2.5, 20.746], [3.776, 3.972, 19.292], [3.953, 9.889, 17.003], [9.584, 7.085, 16.296], [9.136, 1.162, 20.431], [9.176, 6.628, 20.451], [9.016, 7.772, 24.179], [9.017, 6.523, 22.594], [3.768, 6.476, 24.551], [5.516, 2.52, 24.178], [5.514, 1.271, 22.592], [0.266, 1.226, 24.545], [1.988, 1.272, 20.407], [7.264, 8.917, 24.603], [0.254, 2.5, 20.363], [5.514, 6.519, 22.595], [1.96, 5.146, 19.128], [9.016, 2.52, 24.178], [2.015, 7.773, 24.182], [7.342, 0.411, 15.369], [7.266, 5.317, 20.766], [0.267, 5.111, 23.079], [5.517, 9.242, 22.786], [3.767, 5.109, 23.077], [7.267, 1.224, 24.549], [7.205, 9.189, 19.028], [7.267, 5.108, 23.077], [2.015, 6.523, 22.598], [2.016, 2.52, 24.174], [7.268, 10.358, 23.075], [3.766, 3.666, 24.602], [8.913, 1.614, 16.898], [5.381, 9.2, 15.387], [2.372, 1.218, 16.722], [2.646, 8.44, 14.836], [9.226, 5.145, 19.05], [7.225, 7.958, 20.634], [0.428, 8.705, 17.829], [5.972, 5.009, 14.042], [5.594, 10.497, 18.99], [2.767, 7.576, 18.185], [4.236, 1.699, 12.509], [8.872, 10.415, 18.795], [10.373, 4.949, 14.791], [5.927, 5.834, 10.275], [9.541, 2.347, 13.864], [4.17, 3.742, 14.3], [5.115, 6.847, 15.633], [6.894, 2.351, 13.479], [10.106, 10.341, 13.902]]}, "structure_after_r2SCAN": {"cell_angstrom": [10.5, 10.5, 30.0], "elements": "Si O O O O Si Si O O O Si O Si O O Si Si O Si Si O O O O O O O Si O O Si O O O O O O O Si O Si Si O O Si O Si O O O O Si O O O O Si O O O Si O O Si O O Si O O Si Si Si O O O O Hf O O Hf Hf O O O O O Hf O O O O O Hf O O O Hf O O O O O O Hf O O Hf Hf Hf O O O O O Hf O O Hf Hf Hf O O Hf O O Hf O O O O Hf Hf O O Hf O Hf O Hf Hf O Hf Hf O Pr Pr Pr O O O Pr Pr O O O O Ba Pr O O O O Ba", "tags": "1111101001001000110101010100110100111100100110101001001000011110010110111121112112111211121211222122111121221212211111122222212121221122221222221111111111111111111", "positions_angstrom": [[8.601, 6.888, 16.53], [6.126, 9.296, 12.249], [1.701, 9.384, 12.523], [8.263, 8.452, 13.259], [0.601, 4.944, 20.386], [1.683, 9.349, 6.119], [9.161, 6.971, 9.835], [3.358, 4.165, 8.715], [4.925, 0.256, 5.877], [8.142, 8.053, 10.518], [9.61, 0.079, 6.304], [5.833, 0.377, 8.344], [4.842, 2.515, 11.145], [0.012, 7.313, 8.996], [5.95, 8.423, 5.548], [5.747, 9.278, 8.614], [7.451, 2.666, 9.988], [7.244, 2.852, 16.255], [7.364, 8.308, 6.392], [6.58, 1.943, 15.065], [2.105, 6.207, 7.963], [4.935, 1.788, 15.046], [8.967, 1.576, 6.126], [9.086, 7.354, 18.066], [4.511, 8.769, 7.668], [5.515, 8.544, 10.034], [7.072, 8.589, 7.975], [4.584, 9.181, 6.074], [6.193, 1.776, 10.567], [1.706, 7.908, 10.546], [1.116, 0.447, 8.424], [8.517, 4.588, 13.228], [8.209, 4.13, 6.816], [3.106, 8.949, 5.396], [8.451, 2.692, 11.306], [1.58, 6.687, 12.766], [6.861, 3.991, 9.362], [6.52, 6.746, 12.05], [8.014, 2.541, 7.048], [8.266, 6.064, 8.716], [7.375, 8.113, 12.025], [0.682, 6.831, 7.591], [0.907, 7.991, 6.513], [2.401, 2.137, 14.327], [4.741, 8.91, 11.463], [1.533, 2.036, 8.409], [3.887, 2.557, 13.906], [8.243, 2.182, 8.62], [1.547, 5.242, 10.43], [2.145, 10.183, 7.431], [6.48, 2.259, 6.64], [2.038, 9.437, 10.912], [10.131, 0.107, 7.861], [10.202, 5.732, 6.935], [5.162, 4.082, 11.422], [7.892, 6.78, 6.222], [8.597, 5.654, 7.166], [3.987, 2.076, 7.449], [8.492, 9.428, 5.984], [9.926, 6.417, 11.177], [1.058, 6.566, 11.225], [3.797, 6.43, 9.883], [3.597, 9.867, 10.832], [5.31, 1.259, 7.081], [0.48, 10.253, 5.425], [3.628, 2.12, 10.091], [3.064, 2.584, 8.648], [1.18, 10.422, 9.974], [3.922, 8.065, 12.633], [2.675, 5.5, 9.282], [2.391, 8.041, 13.326], [8.434, 3.018, 12.937], [2.416, 9.932, 18.294], [6.109, 2.629, 18.776], [2.412, 8.817, 22.174], [7.665, -0.086, 20.301], [4.771, 6.143, 16.85], [0.549, -0.173, 15.939], [9.411, 8.817, 22.173], [4.226, 8.943, 18.406], [2.438, 6.278, 19.844], [4.162, 8.491, 23.987], [4.187, 4.306, 16.735], [5.794, 5.104, 18.387], [0.667, -0.324, 20.378], [2.408, 0.845, 21.973], [0.681, 3.589, 18.52], [2.662, 2.153, 18.127], [4.206, 4.906, 20.335], [5.911, 3.566, 22.173], [8.846, 2.315, 18.624], [9.412, 3.569, 22.176], [5.934, 6.407, 19.94], [0.37, 2.956, 16.663], [4.161, 0.798, 23.927], [0.66, 6.05, 23.938], [4.163, 9.93, 22.456], [0.793, 7.304, 19.399], [7.662, 6.049, 23.932], [2.412, 3.569, 22.171], [7.765, 8.322, 16.322], [5.879, 7.596, 18.117], [4.182, -0.375, 20.237], [5.781, 0.993, 19.897], [0.664, 3.239, 23.986], [4.13, 7.473, 20.02], [5.911, 7.345, 23.563], [0.66, 9.932, 22.457], [7.596, 3.994, 18.093], [7.66, 3.239, 23.988], [7.642, 5.579, 16.581], [0.66, 8.493, 23.986], [9.409, 0.845, 21.976], [4.06, 2.103, 20.167], [4.169, 3.59, 18.698], [4.334, 9.554, 16.409], [10.002, 6.773, 15.74], [9.554, 0.792, 19.872], [9.508, 6.236, 19.818], [9.411, 7.345, 23.564], [9.412, 6.096, 21.979], [4.163, 6.049, 23.935], [5.911, 2.094, 23.562], [5.909, 0.844, 21.976], [0.661, 0.799, 23.929], [2.387, 0.863, 19.803], [7.66, 8.49, 23.987], [0.691, 2.1, 19.838], [5.909, 6.092, 21.979], [2.333, 4.732, 18.546], [9.411, 2.094, 23.562], [2.41, 7.346, 23.567], [7.329, 0.508, 15.147], [7.663, 4.959, 20.166], [0.662, 4.684, 22.464], [5.912, 8.816, 22.171], [4.162, 4.683, 22.462], [7.662, 0.798, 23.934], [7.631, 8.889, 18.539], [7.662, 4.681, 22.461], [2.41, 6.096, 21.982], [2.412, 2.094, 23.559], [7.663, 9.932, 22.46], [4.161, 3.24, 23.987], [9.287, 1.279, 16.487], [6.015, 9.024, 14.954], [2.682, 0.802, 16.212], [2.202, 8.18, 14.866], [9.537, 4.821, 18.345], [7.652, 7.597, 20.098], [0.91, 8.251, 17.076], [6.161, 5.086, 13.672], [5.987, 10.162, 18.385], [3.171, 7.177, 17.648], [4.344, 1.804, 12.519], [9.27, 10.106, 18.229], [11.042, 4.43, 14.547], [5.884, 5.803, 10.011], [9.528, 2.185, 13.778], [4.126, 4.119, 13.913], [5.388, 6.758, 15.095], [6.913, 2.637, 13.594], [9.999, 10.193, 13.562]]}, "notes_on_the_results": {"known_limit": "Where our DFT code holds a lanthanide's 4f shell in the core, it uses pslibrary's PAW files with an added f projector. That projector was set by agreement with VASP, so a repeat in VASP isn't wholly independent. "}, "run_times": ["melt and quench of 2 cells with the learned potential PET-MAD, 64 runs (163 atoms): 4,009 to 5,451 s each on 4 vCPUs (AMD EPYC).", "r²SCAN relaxation in our DFT code, 128 runs (163 atoms): 138 to 1,197 s each on 16 vCPUs (AMD EPYC, Intel Xeon).", "HSE06 single point in our DFT code, 4 runs (163 atoms): 580 to 788 s each on 16 vCPUs (AMD EPYC)."]}